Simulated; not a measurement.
{"formula": "Sr3CaO4", "space_group": "Pm-3m", "property": "Seebeck coefficient against doping and temperature", "of": {"carriers": "holes"}, "method": {"name": "Boltzmann equation at a constant relaxation time, on r²SCAN's bands with spin–orbit coupling", "program": "The DFT code and BoltzTraP2 26.3.1", "known_error": "In our only tests with gaps over 1 eV in r²SCAN, on three oxides and TiCoSb, whose gaps reach 2.2 eV, it fell short of all 14 measured coefficients, typically by a third."}, "notes": ["BoltzTraP2 interpolated the bands from 97 k-points that symmetry leaves distinct, and misses further points near the edges by about 1 meV.", "Each mass is that of one parabolic band with as many holes and the same conductivity or Seebeck coefficient.", "While one sign of carrier conducts, the coefficient depends on how the relaxation time changes with energy, and not on its length. The second set of values has scattering in proportion to the density of states, which in doped crystals missed measurements by more, nearly always falling short, and sometimes had the wrong sign.", "Doping only moves the Fermi level in the static crystal's bands, which is crude at 10²¹ per cm³. Phonon drag and polarons are left out, and whether the crystal can be so doped or so heated isn't calculated.", "The remaining notes are on the crystal's structure and ground state.", "The gap in r²SCAN is typically 20 to 30% too narrow, by our tests."], "caution": "Some of these results are doubtful; see the notes after them.", "values": {"net_doping_per_cm3": [1e+18, 1e+19, 1e+20, 1e+21], "seebeck_coefficient_microvolt_per_K": {"300 K": [693, 496, 307, 156], "600 K": [835, 637, 441, 256], "900 K": [903, 705, 507, 313]}, "seebeck_coefficient_with_scattering_by_density_of_states_microvolt_per_K": {"300 K": [578, 381, 196, 69], "600 K": [716, 518, 323, 152], "900 K": [803, 604, 408, 223]}, "conductivity_over_relaxation_time_1e18_per_ohm_m_s": {"300 K": [0.017, 0.17, 1.7, 16], "600 K": [0.015, 0.15, 1.5, 15], "900 K": [0.014, 0.14, 1.4, 14]}, "fermi_level_below_the_valence_band_top_eV": {"300 K": [-0.13, -0.07, -0.01, 0.08], "600 K": [-0.34, -0.22, -0.1, 0.03], "900 K": [-0.58, -0.4, -0.22, -0.04]}, "conductivity_mass_in_electron_masses": {"300 K": [1.7, 1.7, 1.7, 1.8], "600 K": [1.9, 1.9, 1.9, 1.9], "900 K": [2.0, 2.0, 2.0, 2.1]}, "seebeck_mass_in_electron_masses": {"300 K": [4.7, 4.7, 5.0, 6.5], "600 K": [7.1, 7.1, 7.1, 7.7], "900 K": [7.9, 8.0, 8.0, 8.1]}, "highest_power_factor_over_relaxation_time_1e10_W_per_m_K2_s": {"300 K": 39, "600 K": 96, "900 K": 130}, "doping_at_that_power_factor_per_cm3": {"300 K": 1e+21, "600 K": 1e+21, "900 K": 1e+21}, "seebeck_coefficient_at_that_power_factor_microvolt_per_K": {"300 K": 156, "600 K": 256, "900 K": 313}, "gap_of_these_bands_eV": 3.8}, "structure": {"cell": {"a": 5.082}, "sites": [["Sr", "3c", 0, 0.5, 0.5], ["Ca", "1a", 0, 0, 0], ["O", "1b", 0.5, 0.5, 0.5], ["O", "3d", 0.5, 0, 0]], "relaxed_in": "r²SCAN", "starting_structure": "a calculated one from the Materials Project"}, "ground_state": {"method": "r²SCAN", "program": "dft", "energy_above_hull_meV_per_atom": 37, "magnetic_order": "none"}, "notes_on_the_results": {"notes": ["The bands have a gap of 3.80 eV, against a gap of 3.82 eV without spin–orbit coupling.", "Within 0.3 eV of their top, the valence bands have maxima at Γ (one valley, shared by 2 bands), at Γ (one valley, 0.05 eV lower), at Γ (one valley, 0.07 eV lower), at Γ (one valley, shared by 2 bands, 0.11 eV lower) and further off at other points. Valleys with a barrier of under 15 meV between them count as one.", "The highest power factor is sought among the dopings of 10¹⁷ to 10²¹ per cm³ that give the coefficient the carriers' own sign, and leave the Fermi level within 0.5 eV of the gap. At 300, 600 and 900 K it is still rising at one of those limits.", "The remaining notes are on the crystal's structure and ground state.", "Another structure of this formula, one from Alexandria in space group Cmmm, lies 11 meV per atom below the crystal."]}, "run_times": {"this_property": ["r²SCAN+SOC single point with band energies, 2 runs (8 atoms, 5×5×5 k-mesh): 13 s (bands at 28 k-points) and 13 s (bands at 76 k-points) on 16 vCPUs (AMD EPYC).", "r²SCAN+SOC single point with band energies (8 atoms, 5×5×5 k-mesh, bands at 17 k-points): 12 s on 4 vCPUs (AMD EPYC).", "BoltzTraP2, band interpolation and Boltzmann transport (8 atoms, 16 bands, 97 irreducible k-points): 7 s on 4 vCPUs (AMD EPYC).", "BoltzTraP2, band interpolation and search for valleys (8 atoms, 16 bands, 97 irreducible k-points): 3 s on 4 vCPUs (AMD EPYC).", "Together these used 8.4 vCPU-minutes."]}}